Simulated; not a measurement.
{"formula": "La12Co5Ir", "space_group": "C2/m", "property": "Bader charges", "method": {"name": "r²SCAN+rVV10, with Bader's analysis of the density", "program": "our DFT code", "known_error": "In our tests on over 100 crystals, our DFT code's and VASP's mean charges of an element differed by 0.01 e in the median, and by about 0.3 e at most, in perchlorates, where our DFT code's match a calculation with all the electrons."}, "notes": ["Sites are numbered by element in the order of the structure's list, and are given only where an element's atoms differ by 0.05 e or more.", "A Bader charge is not an oxidation state: in a salt it's usually smaller, and in an alloy it also counts how the atoms share the space.", "Our own script averages the atoms' charges, and gives any maximum of the density on a bond between two like atoms of a non-metal or metalloid to those atoms.", "Electrons between the atoms, as in an electride, count as an atom's unless the density has a maximum there.", "The values leave out spin–orbit coupling.", "The remaining notes are on the crystal's structure and ground state.", "r²SCAN puts the magnetic metals Cr, Fe and Co too low in energy beside many of their compounds, so one that has been made can seem unstable, most of all where that element is among its competing phases."], "values": {"mean_charges_e": {"La": 0.8, "Co": -1.53, "Ir": -1.96}, "charges_of_unlike_sites_e": {"La1": 0.86, "La2": 0.75, "La3": 0.85, "La4": 0.74}, "mean_basin_volumes_Å3": {"La": 32.3, "Co": 25.1, "Ir": 33.5}}, "structure": {"cell": {"a": 7.098, "b": 12.309, "c": 12.701, "beta": 100.13}, "sites": [["La", "4i", 0.1198, 0, 0.3822], ["La", "4i", 0.3011, 0, 0.8863], ["La", "8j", 0.1351, 0.3283, 0.3825], ["La", "8j", 0.2014, 0.1657, 0.1123], ["Co", "2a", 0, 0, 0], ["Co", "4g", 0, 0.334, 0], ["Co", "4h", 0, 0.1667, 0.5], ["Ir", "2d", 0, 0.5, 0.5]], "relaxed_in": "r²SCAN+rVV10", "starting_structure": "a calculated one from the Alexandria database"}, "ground_state": {"method": "r²SCAN+rVV10", "program": "our DFT code", "energy_above_hull_meV_per_atom": 117, "magnetic_order": "none"}, "run_times": {"this_property": ["Our DFT code, r²SCAN+rVV10 single point with Bader charges (18 atoms, 196 k-points): 92 s on 16 vCPUs (Intel Xeon)."]}}